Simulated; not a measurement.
{"formula": "Ag6AuF12", "space_group": "P-1", "property": "Mössbauer parameters", "of": {"nucleus": "197Au"}, "method": {"name": "r²SCAN", "program": "dft", "known_error": "Those of linear gold(I) were 11 to 38% too small, and those of square-planar gold(III) up to 1.9 mm/s off, most of all where the measured one is near zero. These runs use the DFT code's usual PAW data, as the ground state did."}, "notes": ["The hyperfine field rests on the calculated magnetic order, leaves out its orbital and dipolar parts, which can be as large, and isn't given as a value. It has hardly been tested at this nucleus, and may be several times off.", "Spin–orbit coupling is left out, which can move the gradients at and beside Au. In our tests it moved some heavy elements' by next to nothing, and Bi's in Bi₂Se₃ by over half.", "The gradients are those of the magnetic state, whose order, uneven filling of the orbitals or slight distortion can give a site a gradient or an asymmetry that the structure's symmetry forbids.", "The line was fitted to shifts from −1.47 to +2.45 mm/s, so one outside that range may be further off.", "The remaining notes are on the crystal's structure and ground state.", "r²SCAN can choose the wrong magnetic order, or give one to a crystal that really has none."], "caution": "The crystal's structure or ground state is in some doubt; see the notes after the results.", "values": {"sites": {"Au": {"isomer_shift_mm_per_s": null, "quadrupole_splitting_mm_per_s": -3.67, "Vzz_1e21_V_per_m2": -34.6, "asymmetry": 0.08, "Vzz_axis": "at 89° to its shortest bond (to F)", "contact_hyperfine_field_T": null}}}, "structure": {"cell": {"a": 6.541, "b": 6.545, "c": 7.154, "alpha": 100.49, "beta": 102.78, "gamma": 97.16}, "sites": [["Ag", "2i", 0.1374, 0.3074, 0.5998], ["Ag", "2i", 0.311, 0.599, 0.1407], ["Ag", "2i", 0.3984, 0.8429, 0.6719], ["Au", "1a", 0, 0, 0], ["F", "2i", 0.0509, 0.8984, 0.6465], ["F", "2i", 0.0541, 0.2914, 0.9715], ["F", "2i", 0.1485, 0.5881, 0.3813], ["F", "2i", 0.305, 0.9887, 0.0739], ["F", "2i", 0.3421, 0.5429, 0.8291], ["F", "2i", 0.4165, 0.1925, 0.5821]], "relaxed_in": "r²SCAN", "starting_structure": "a calculated one from the Alexandria database"}, "ground_state": {"method": "r²SCAN", "program": "dft", "energy_above_hull_meV_per_atom": 38, "magnetic_order": "ferromagnetic", "kind_of_order_is_decided_in_this_method": false}, "notes_on_the_results": {"notes": ["The parameters are for atoms at rest. Velocities are for the γ ray of 77.3 keV. The splitting has the sign of eQVzz, for the ground level's tabulated quadrupole moment Q of +547 mb (Stone, IAEA, INDC(NDS)-0833, 2021).", "At Au the isomer shift comes out as −1.89 mm/s.", "At Au the calculation gives a contact hyperfine field of −1.6 T, counted as positive along the crystal's net spin moment.", "By Löwdin's projections in the DFT code, Au's d orbitals hold 8.86 electrons, and dxy + dx²−y² − (dxz + dyz)/2 − dz² is −0.88, with z along the axis of Vzz. These counts move charge from anions to cations, so they compare only between sites with like neighbours, and to about 0.03 electron. A positive imbalance makes Vzz more positive, but uneven p orbitals, which aren't counted, often outweigh it.", "The isomer shift is against a source in Pt, from the density at the nucleus by a straight line that is fitted to the measured shifts of 12 sites. It misses those by nearly a fifth of their range, so the shift isn't given as a value.", "The remaining notes are on the crystal's structure and ground state.", "The magnetic order is undecided, since the lowest states are too close to rank with confidence.", "Without a U, the gap in r²SCAN of a compound with moments on an open d shell can be several times too narrow."]}, "run_times": {"this_property": ["r²SCAN single point with electric field gradients (19 atoms, 700 k-points, spin-polarised): 5.9 min on 16 vCPUs (Intel Xeon).", "r²SCAN single point with electric field gradients on a coarser k-mesh as a check (19 atoms, 336 k-points, spin-polarised): 3.1 min on 16 vCPUs (Intel Xeon).", "r²SCAN single point (19 atoms, 336 k-points, spin-polarised): 2.4 min on 16 vCPUs (AMD EPYC).", "Together these used 3.1 vCPU-hours."]}}